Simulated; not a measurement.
{"formula": "YAgSe2", "space_group": "P3m1", "property": "electric field gradients and quadrupole couplings", "method": {"name": "r²SCAN+rVV10", "program": "dft", "known_error": "In our tests on 74 crystals, 83 quadrupole couplings of various elements lay typically 10% from the measured ones, and within 25% four times in five, though small ones can be far off."}, "notes": ["The gradients are for atoms at rest. Vzz is the tensor's principal value of largest size. A site's number counts its element's sites in the structure's order.", "The remaining notes are on the crystal's structure and ground state.", "r²SCAN+rVV10 puts Cu's and Ag's filled d levels too high, so such a compound's gap is typically 0.6 to 1.1 eV too narrow, and can close."], "caution": "The crystal's structure or ground state is in some doubt; see the notes after the results.", "values": {"sites": {"Ag": {"Vzz_1e21_V_per_m2": -4.73, "asymmetry": 0.0, "Vzz_axis": "along c (towards a neighbouring Se)"}, "Y": {"Vzz_1e21_V_per_m2": 2.01, "asymmetry": 0.0}, "Se1": {"Vzz_1e21_V_per_m2": 8.8, "asymmetry": 0.0}, "Se2": {"Vzz_1e21_V_per_m2": -5.22, "asymmetry": 0.0}}}, "structure": {"cell": {"a": 4.176, "c": 6.877}, "sites": [["Ag", "1a", 0, 0, 0], ["Y", "1b", "1/3", "2/3", 0.4143], ["Se", "1a", 0, 0, 0.6263], ["Se", "1c", "2/3", "1/3", 0.1753]], "relaxed_in": "r²SCAN+rVV10", "starting_structure": "a calculated one from the Open Quantum Materials Database"}, "ground_state": {"method": "r²SCAN+rVV10", "program": "dft", "energy_above_hull_meV_per_atom": 33, "magnetic_order": "none"}, "notes_on_the_results": {"notes": ["By Löwdin's projections, Ag's d orbitals hold 9.89 electrons, and dxy + dx²−y² − (dxz + dyz)/2 − dz² is +0.01, with z along the axis of Vzz. These counts move charge from anions to cations, so they compare only between sites with like neighbours, and to about 0.03 electron. A positive imbalance makes Vzz more positive, but uneven p orbitals, which aren't counted, often outweigh it.", "The remaining notes are on the crystal's structure and ground state.", "The crystal lies 33 meV per atom above another structure of this formula, one built by analogy with a form of YAgTe₂, in space group P-42_1m.", "Another structure of this formula, one from the Materials Project in space group P2_12_12_1, lies 21 meV per atom below the crystal."]}, "run_times": {"this_property": ["r²SCAN+rVV10 single point with electric field gradients (4 atoms, 450 k-points): 8 s on 4 vCPUs (AMD EPYC).", "r²SCAN+rVV10 single point (4 atoms, 450 k-points): 11 s on 4 vCPUs (AMD EPYC).", "Together these used 76 vCPU-seconds."]}}